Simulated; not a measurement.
{"formula": "TiNb6Mo2", "space_group": "C2/m", "property": "optical response and colour of a metal", "method": {"name": "r²SCAN", "program": "dft", "known_error": "In our tests on 21 metals, its reflectance near 633 nm missed the measured one by 4 percentage points in the median, but by 19 to 28 in copper, TiN and AuAl₂, and in an earlier test by 38 in VN."}, "notes": ["The spectrum is that of independent particles, without local fields or spin–orbit coupling. The free electrons' damping isn't calculated, but taken as 0.1 eV. The transitions between bands are smeared by 0.1 eV, and their lifetimes, which would smooth peaks and dips, are left out.", "A reflectance is a flat surface's at normal incidence, and the colour is that of its mirror reflection in daylight. They and ε are means over polarisations. The film is free-standing and has that mean ε, and the sunlight is AM1.5G. The sphere is far smaller than the wavelength, and a value for a range is a mean over photon energy.", "The lowest plasmon is taken as the first energy at which ε₁ rises through zero with an ε₂ under 2, or under 5 if that zero is sharp. The strongest peak of energy loss can lie far higher. Over 8 eV ε₁ often grazes zero, so the plasmon can be many eV wide, and another zero could have counted. Its energy hasn't been tested against measurement."], "structure": {"cell": {"a": 10.359, "b": 3.245, "c": 9.846, "beta": 109.82}, "sites": [["Ti", "2a", 0, 0, 0], ["Nb", "4i", 0.0045, 0, 0.3267], ["Nb", "4i", 0.3239, 0, 0.113], ["Nb", "4i", 0.331, 0, 0.4374], ["Mo", "4i", 0.3355, 0, 0.7773]], "relaxed_in": "r²SCAN", "starting_structure": "a calculated one from the Alexandria database"}, "values": {"unscreened_plasma_energy_of_free_electrons_eV": 5.61, "least_unscreened_plasma_energy_over_polarisations_eV": 4.83, "polarisation_of_plasmon_and_onset": "in the direction in which the crystal conducts best", "lowest_plasmon_eV": 10.81, "interband_onset_eV": null, "reflectance_percent": {"450 nm": 58, "550 nm": 58, "633 nm": 60, "650 nm": 61}, "permittivity_at_633_nm": {"ε1": -4.1, "ε2": 24}, "interband_ε2": {"0.5 eV": 123, "0.75 eV": 64, "1 eV": 44, "1.25 eV": 32, "1.5 eV": 26, "2 eV": 24, "3 eV": 19, "5 eV": 18}, "plasmonic_quality_−ε1/ε2_at_633_nm": 0.17, "colour_CIELAB": {"L*": 81, "a*": 1, "b*": 1, "C*": 1}, "sunlight_absorbed_by_an_opaque_piece_percent": 32, "daylight_through_a_10_nm_film_percent": 18, "width_of_hyperbolic_range_eV": 0.0, "absorption_of_a_small_sphere_in_water_um2_per_um3": {"400 to 700 nm": 12, "700 to 1350 nm": 3.9}, "mean_interband_ε2_from_800_to_2500_nm": 51}, "ground_state": {"method": "r²SCAN", "program": "dft", "energy_above_hull_meV_per_atom": 12, "magnetic_order": "none"}, "notes_on_the_results": {"notes": ["The free electrons' plasma energy is 5.61 eV (6.8 along b, 5.0 at 7° from c and 4.8 nearly perpendicular to the bc plane). The plasmon is given for light polarised in the direction in which the crystal conducts best. With the transitions between bands, the lowest plasmon lies at 10.81 eV, where that polarisation's ε₁ rises through zero and ε₂, with the free electrons' part, is 0.83.", "Up to 8 eV, the mean ε₂ of the transitions between bands has a local peak of 22 at 4.7 eV. For light polarised in the direction in which the crystal conducts best, the ε₂ of the transitions between bands is already over 1 at 0.3 eV, the lowest energy that is looked at, so no onset is given. A clear window, in which it stays under 1 just above the plasmon, is looked for only where the plasmon lies under 5 eV.", "At 633 nm, depending on the polarisation, the reflectance runs from 59 to 61%, a contrast of 3 points by the unrounded values.", "The absorption of a small sphere of it in water has no strong, clear peak between 0.5 and 5 eV, but rises to 25 μm² per μm³ by 5 eV. The sphere's plasmon needs ε₁ near −3.5 and a small ε₂.", "From 3.29 eV to 4.10 eV, ε₁ is negative for one polarisation and positive for another. But to count as hyperbolic it has to be larger in size than ε₂ in both, and no such range is 0.05 eV wide. Within that stretch it comes nearest at 3.90 eV, where ε is −1.4 + 19i along b and 1.5 + 20i at 28° from a."]}, "run_times": {"this_property": ["r²SCAN single point with independent-particle optics (9 atoms, 432 k-points, 154 bands, k·p interpolation between the k-points): 3.1 min on 4 vCPUs (AMD EPYC)."]}}